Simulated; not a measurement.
{"series": "On the (110) face of a rutile dioxide, a metal atom takes 4 OCH₃", "what_changes": "the compound", "about": "These values are gathered from the members' own records, and the series may have further members that aren't given here. A pair of members is compared in the methods that have both. The methods disagree on it if two put it in opposite orders, each by more than any stated margin, and it's otherwise too close to tell if one is within that margin. Signs are counted likewise. A percentage is null where the mean size is within the margin. Agreement between methods doesn't show that they're right.", "quantities": [{"quantity": "the energy to take up the last ligand from its acid, in eV", "methods_and_checks": ["A model of a step in thermal atomic layer etching. Materials and reagents are varied systematically, so this pair needn't be a known or workable etch. Each value is the energy of its equation's right side less the left, so a large positive one is a very unfavourable step. What isn't in square brackets is a gas. Each gas is the one written molecule, though some would condense or form dimers, as those of Al and Ga do strongly. Plane-wave PAW DFT, with no zero-point terms. Learned potentials proposed the structures, r²SCAN+rVV10 converged them, and any other method is a single point on those. RPBE has no dispersion term, so can put a state that dispersion binds, as it does a large adsorbed molecule, far too high. This sort missed our check against whether acetylacetone etches oxide powders continuously, a little or not at all, which tests only an order. Over 9 cases, the energy of an atom's whole removal from one flat face in r²SCAN+rVV10 put 7 of 20 like pairs (35%) in the measured order, where the mark was 75% and chance gives 50%. So these energies alone don't tell which oxides an acid etches. No other acid was tested. Split afterwards, 4 of 6 pairs of one valence were right, but only 3 of the other 14. The likely reason is that these energies lack the entropy of the gas that is used up, and so favour a metal that takes more ligands. With two or more ligands on the atom, one search alone can miss a far lower form. "], "members": [{"member": "SnO₂", "note": "[Sn with 3 OCH₃, 3 H] + CH₃OH → [Sn with 4 OCH₃, 4 H]. With 3 OCH₃, the Sn atom has moved 5.7 Å from its site, and is already partly removed. With 4 OCH₃, 1 of the surface's own O has changed site. That state's energy includes this, on which the methods can differ much. With 4 OCH₃, the Sn atom has moved 5.7 Å from its site, and is already partly removed. By a learned potential, the surface with 4 OCH₃ on its Sn atom and 4 H on its O atoms is metastable by about 2.5 eV. Its own record lists a doubt.", "r²SCAN+rVV10": -0.52, "HSE06-D3(BJ)": -0.42, "rev-vdW-DF2": -0.33, "RPBE": 0.55, "ωB97M-V": -0.5}, {"member": "TiO₂", "note": "[Ti with 3 OCH₃, 3 H] + CH₃OH → [Ti with 4 OCH₃, 4 H]. With 3 OCH₃, the Ti atom has moved 5.2 Å from its site, and is already partly removed. With 4 OCH₃, 1 of the surface's own O has changed site. That state's energy includes this, on which the methods can differ much. With 4 OCH₃, the Ti atom has moved 5.3 Å from its site, and is already partly removed. By a learned potential, the surface with 3 OCH₃ on its Ti atom and 3 H on its O atoms is metastable by about 0.6 eV. Its own record lists a doubt.", "r²SCAN+rVV10": -0.82, "HSE06-D3(BJ)": -0.75, "rev-vdW-DF2": -0.67, "RPBE": 0.23, "ωB97M-V": -0.81}], "agreement": {"margin": 0.03, "all methods but RPBE": {"on_each_member's_sign": {"agree": 2, "disagree": 0}, "on_each_pair's_order": {"agree": 1, "disagree": 0}}, "all methods": {"on_each_member's_sign": {"agree": 0, "disagree": 2}, "on_each_pair's_order": {"agree": 1, "disagree": 0}}, "HSE06-D3(BJ) against r²SCAN+rVV10": {"on_each_member's_sign": {"agree": 2, "disagree": 0}, "on_each_pair's_order": {"agree": 1, "disagree": 0}, "mean_difference": 0.085, "mean_absolute_difference_as_percent_of_the_mean_size": 12.7, "mean_absolute_difference_in_changes_between_members_as_percent_of_their_mean_size": 10.0}, "rev-vdW-DF2 against r²SCAN+rVV10": {"on_each_member's_sign": {"agree": 2, "disagree": 0}, "on_each_pair's_order": {"agree": 1, "disagree": 0}, "mean_difference": 0.17, "mean_absolute_difference_as_percent_of_the_mean_size": 25.4, "mean_absolute_difference_in_changes_between_members_as_percent_of_their_mean_size": 13.3}, "ωB97M-V against r²SCAN+rVV10": {"on_each_member's_sign": {"agree": 2, "disagree": 0}, "on_each_pair's_order": {"agree": 1, "disagree": 0}, "mean_difference": 0.015, "mean_absolute_difference_as_percent_of_the_mean_size": 2.2, "mean_absolute_difference_in_changes_between_members_as_percent_of_their_mean_size": 3.3}, "RPBE against r²SCAN+rVV10": {"on_each_member's_sign": {"agree": 0, "disagree": 2}, "on_each_pair's_order": {"agree": 1, "disagree": 0}, "mean_difference": 1.06, "mean_absolute_difference_as_percent_of_the_mean_size": 158.2, "mean_absolute_difference_in_changes_between_members_as_percent_of_their_mean_size": 6.7}}}, {"quantity": "the energy for the atom to leave with its ligands, in eV", "methods_and_checks": ["A model of a step in thermal atomic layer etching. Materials and reagents are varied systematically, so this pair needn't be a known or workable etch. Each value is the energy of its equation's right side less the left, so a large positive one is a very unfavourable step. What isn't in square brackets is a gas. Each gas is the one written molecule, though some would condense or form dimers, as those of Al and Ga do strongly. Plane-wave PAW DFT, with no zero-point terms. Learned potentials proposed the structures, r²SCAN+rVV10 converged them, and any other method is a single point on those. RPBE has no dispersion term, so can put a state that dispersion binds, as it does a large adsorbed molecule, far too high. This sort missed our check against whether acetylacetone etches oxide powders continuously, a little or not at all, which tests only an order. Over 9 cases, the energy of an atom's whole removal from one flat face in r²SCAN+rVV10 put 7 of 20 like pairs (35%) in the measured order, where the mark was 75% and chance gives 50%. So these energies alone don't tell which oxides an acid etches. No other acid was tested. Split afterwards, 4 of 6 pairs of one valence were right, but only 3 of the other 14. The likely reason is that these energies lack the entropy of the gas that is used up, and so favour a metal that takes more ligands. With two or more ligands on the atom, one search alone can miss a far lower form. "], "members": [{"member": "SnO₂", "note": "[Sn with 4 OCH₃, 4 H] → [vacancy, 4 H] + Sn(OCH₃)₄. With 4 OCH₃, 1 of the surface's own O has changed site. That state's energy includes this, on which the methods can differ much. With 4 OCH₃, the Sn atom has moved 5.7 Å from its site, and is already partly removed. By a learned potential, the surface with 4 OCH₃ on its Sn atom and 4 H on its O atoms is metastable by about 2.5 eV. Its own record lists a doubt.", "r²SCAN+rVV10": 4.12, "HSE06-D3(BJ)": 3.97, "rev-vdW-DF2": 3.26, "RPBE": 0.76, "ωB97M-V": 4.23}, {"member": "TiO₂", "note": "[Ti with 4 OCH₃, 4 H] → [vacancy, 4 H] + Ti(OCH₃)₄. With 4 OCH₃, 1 of the surface's own O has changed site. That state's energy includes this, on which the methods can differ much. With 4 OCH₃, the Ti atom has moved 5.3 Å from its site, and is already partly removed. By a learned potential, the surface with 4 OCH₃ on its Ti atom and 4 H on its O atoms is metastable by about 0.4 eV. Its own record lists a doubt.", "r²SCAN+rVV10": 3.3, "HSE06-D3(BJ)": 3.33, "rev-vdW-DF2": 2.74, "RPBE": 0.09, "ωB97M-V": 3.34}], "agreement": {"margin": 0.03, "all methods but RPBE": {"on_each_member's_sign": {"agree": 2, "disagree": 0}, "on_each_pair's_order": {"agree": 1, "disagree": 0}}, "all methods": {"on_each_member's_sign": {"agree": 2, "disagree": 0}, "on_each_pair's_order": {"agree": 1, "disagree": 0}}, "HSE06-D3(BJ) against r²SCAN+rVV10": {"on_each_member's_sign": {"agree": 2, "disagree": 0}, "on_each_pair's_order": {"agree": 1, "disagree": 0}, "mean_difference": -0.06, "mean_absolute_difference_as_percent_of_the_mean_size": 2.4, "mean_absolute_difference_in_changes_between_members_as_percent_of_their_mean_size": 22.0}, "rev-vdW-DF2 against r²SCAN+rVV10": {"on_each_member's_sign": {"agree": 2, "disagree": 0}, "on_each_pair's_order": {"agree": 1, "disagree": 0}, "mean_difference": -0.71, "mean_absolute_difference_as_percent_of_the_mean_size": 19.1, "mean_absolute_difference_in_changes_between_members_as_percent_of_their_mean_size": 36.6}, "ωB97M-V against r²SCAN+rVV10": {"on_each_member's_sign": {"agree": 2, "disagree": 0}, "on_each_pair's_order": {"agree": 1, "disagree": 0}, "mean_difference": 0.075, "mean_absolute_difference_as_percent_of_the_mean_size": 2.0, "mean_absolute_difference_in_changes_between_members_as_percent_of_their_mean_size": 8.5}, "RPBE against r²SCAN+rVV10": {"on_each_member's_sign": {"agree": 2, "disagree": 0}, "on_each_pair's_order": {"agree": 1, "disagree": 0}, "mean_difference": -3.29, "mean_absolute_difference_as_percent_of_the_mean_size": 88.5, "mean_absolute_difference_in_changes_between_members_as_percent_of_their_mean_size": 18.3}}}, {"quantity": "the energy of the whole removal from this site, in eV", "methods_and_checks": ["A model of a step in thermal atomic layer etching. Materials and reagents are varied systematically, so this pair needn't be a known or workable etch. Each value is the energy of its equation's right side less the left, so a large positive one is a very unfavourable step. What isn't in square brackets is a gas. Each gas is the one written molecule, though some would condense or form dimers, as those of Al and Ga do strongly. Plane-wave PAW DFT, with no zero-point terms. Learned potentials proposed the structures, r²SCAN+rVV10 converged them, and any other method is a single point on those. RPBE has no dispersion term, so can put a state that dispersion binds, as it does a large adsorbed molecule, far too high. This sort missed our check against whether acetylacetone etches oxide powders continuously, a little or not at all, which tests only an order. Over 9 cases, the energy of an atom's whole removal from one flat face in r²SCAN+rVV10 put 7 of 20 like pairs (35%) in the measured order, where the mark was 75% and chance gives 50%. So these energies alone don't tell which oxides an acid etches. No other acid was tested. Split afterwards, 4 of 6 pairs of one valence were right, but only 3 of the other 14. The likely reason is that these energies lack the entropy of the gas that is used up, and so favour a metal that takes more ligands. With two or more ligands on the atom, one search alone can miss a far lower form. "], "members": [{"member": "SnO₂", "note": "[surface] + 4 CH₃OH → [vacancy, 4 H] + Sn(OCH₃)₄. Its own record lists a doubt.", "r²SCAN+rVV10": -0.37, "HSE06-D3(BJ)": -0.11, "rev-vdW-DF2": -0.33, "RPBE": -0.13, "ωB97M-V": -0.36}, {"member": "TiO₂", "note": "[surface] + 4 CH₃OH → [vacancy, 4 H] + Ti(OCH₃)₄. Its own record lists a doubt.", "r²SCAN+rVV10": -0.98, "HSE06-D3(BJ)": -0.62, "rev-vdW-DF2": -0.92, "RPBE": -0.52, "ωB97M-V": -0.91}], "agreement": {"margin": 0.03, "all methods but RPBE": {"on_each_member's_sign": {"agree": 2, "disagree": 0}, "on_each_pair's_order": {"agree": 1, "disagree": 0}}, "all methods": {"on_each_member's_sign": {"agree": 2, "disagree": 0}, "on_each_pair's_order": {"agree": 1, "disagree": 0}}, "HSE06-D3(BJ) against r²SCAN+rVV10": {"on_each_member's_sign": {"agree": 2, "disagree": 0}, "on_each_pair's_order": {"agree": 1, "disagree": 0}, "mean_difference": 0.31, "mean_absolute_difference_as_percent_of_the_mean_size": 45.9, "mean_absolute_difference_in_changes_between_members_as_percent_of_their_mean_size": 16.4}, "rev-vdW-DF2 against r²SCAN+rVV10": {"on_each_member's_sign": {"agree": 2, "disagree": 0}, "on_each_pair's_order": {"agree": 1, "disagree": 0}, "mean_difference": 0.05, "mean_absolute_difference_as_percent_of_the_mean_size": 7.4, "mean_absolute_difference_in_changes_between_members_as_percent_of_their_mean_size": 3.3}, "ωB97M-V against r²SCAN+rVV10": {"on_each_member's_sign": {"agree": 2, "disagree": 0}, "on_each_pair's_order": {"agree": 1, "disagree": 0}, "mean_difference": 0.04, "mean_absolute_difference_as_percent_of_the_mean_size": 5.9, "mean_absolute_difference_in_changes_between_members_as_percent_of_their_mean_size": 9.8}, "RPBE against r²SCAN+rVV10": {"on_each_member's_sign": {"agree": 2, "disagree": 0}, "on_each_pair's_order": {"agree": 1, "disagree": 0}, "mean_difference": 0.35, "mean_absolute_difference_as_percent_of_the_mean_size": 51.9, "mean_absolute_difference_in_changes_between_members_as_percent_of_their_mean_size": 36.1}}}, {"quantity": "the energy of the whole removal from the bulk crystal, in eV", "methods_and_checks": ["A model of a step in thermal atomic layer etching. Materials and reagents are varied systematically, so this pair needn't be a known or workable etch. Each value is the energy of its equation's right side less the left, so a large positive one is a very unfavourable step. What isn't in square brackets is a gas. Each gas is the one written molecule, though some would condense or form dimers, as those of Al and Ga do strongly. Plane-wave PAW DFT, with no zero-point terms. Learned potentials proposed the structures, r²SCAN+rVV10 converged them, and any other method is a single point on those. RPBE has no dispersion term, so can put a state that dispersion binds, as it does a large adsorbed molecule, far too high. This sort missed our check against whether acetylacetone etches oxide powders continuously, a little or not at all, which tests only an order. Over 9 cases, the energy of an atom's whole removal from one flat face in r²SCAN+rVV10 put 7 of 20 like pairs (35%) in the measured order, where the mark was 75% and chance gives 50%. So these energies alone don't tell which oxides an acid etches. No other acid was tested. Split afterwards, 4 of 6 pairs of one valence were right, but only 3 of the other 14. The likely reason is that these energies lack the entropy of the gas that is used up, and so favour a metal that takes more ligands. With two or more ligands on the atom, one search alone can miss a far lower form. "], "members": [{"member": "SnO₂", "note": "[Sn's share of the crystal] + 4 CH₃OH → Sn(OCH₃)₄ + 2 H₂O. Its own record lists a doubt.", "r²SCAN+rVV10": 2.14, "HSE06-D3(BJ)": 2.16, "rev-vdW-DF2": 1.7, "RPBE": 1.04, "ωB97M-V": 2.17}, {"member": "TiO₂", "note": "[Ti's share of the crystal] + 4 CH₃OH → Ti(OCH₃)₄ + 2 H₂O. Its own record lists a doubt.", "r²SCAN+rVV10": 0.9, "HSE06-D3(BJ)": 1.09, "rev-vdW-DF2": 0.58, "RPBE": -0.09, "ωB97M-V": 1.0}], "agreement": {"margin": 0.03, "all methods but RPBE": {"on_each_member's_sign": {"agree": 2, "disagree": 0}, "on_each_pair's_order": {"agree": 1, "disagree": 0}}, "all methods": {"on_each_member's_sign": {"agree": 1, "disagree": 1}, "on_each_pair's_order": {"agree": 1, "disagree": 0}}, "HSE06-D3(BJ) against r²SCAN+rVV10": {"on_each_member's_sign": {"agree": 2, "disagree": 0}, "on_each_pair's_order": {"agree": 1, "disagree": 0}, "mean_difference": 0.105, "mean_absolute_difference_as_percent_of_the_mean_size": 6.9, "mean_absolute_difference_in_changes_between_members_as_percent_of_their_mean_size": 13.7}, "rev-vdW-DF2 against r²SCAN+rVV10": {"on_each_member's_sign": {"agree": 2, "disagree": 0}, "on_each_pair's_order": {"agree": 1, "disagree": 0}, "mean_difference": -0.38, "mean_absolute_difference_as_percent_of_the_mean_size": 25.0, "mean_absolute_difference_in_changes_between_members_as_percent_of_their_mean_size": 9.7}, "ωB97M-V against r²SCAN+rVV10": {"on_each_member's_sign": {"agree": 2, "disagree": 0}, "on_each_pair's_order": {"agree": 1, "disagree": 0}, "mean_difference": 0.065, "mean_absolute_difference_as_percent_of_the_mean_size": 4.3, "mean_absolute_difference_in_changes_between_members_as_percent_of_their_mean_size": 5.6}, "RPBE against r²SCAN+rVV10": {"on_each_member's_sign": {"agree": 1, "disagree": 1}, "on_each_pair's_order": {"agree": 1, "disagree": 0}, "mean_difference": -1.04, "mean_absolute_difference_as_percent_of_the_mean_size": 68.8, "mean_absolute_difference_in_changes_between_members_as_percent_of_their_mean_size": 8.9}}}]}